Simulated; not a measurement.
{"formula": "Y8Ir", "space_group": "P-62m", "property": "a calculation that gave no result", "of": {"calculation": "the spins' linear response", "settings": {"transition": "Curie", "functional": "r2SCAN"}}, "method": {"name": "the spins' linear response, for the crystal as relaxed in r²SCAN", "program": "dft"}, "caution": "The crystal's structure or ground state is in some doubt; see the notes after the results.", "structure": {"cell": {"a": 9.183, "c": 3.732}, "sites": [["Y", "2c", "1/3", "2/3", 0], ["Y", "3f", 0.2351, 0, 0], ["Y", "3g", 0.6133, 0, 0.5], ["Ir", "1b", 0, 0, 0.5]], "relaxed_in": "r²SCAN", "starting_structure": "a calculated one from the Open Quantum Materials Database"}, "ground_state": {"method": "r²SCAN", "program": "dft", "energy_above_hull_meV_per_atom": 64, "magnetic_order": "ferromagnetic", "kind_of_order_is_decided_in_this_method": false}, "notes_on_the_results": {"notes": ["The calculation in r²SCAN gave no ordering temperature. The response couldn't be completed, as happens where a moment dies on the finer mesh or the state is unstable, so there are no values.", "The remaining notes are on the crystal's structure and ground state.", "The magnetic order is undecided, since the lowest states are too close to rank with confidence. DFT often gives a metal weak moments that the real one lacks, so this one's may not be real."]}, "run_times": {"this_calculation": ["r²SCAN single point (9 atoms, 63 k-points, spin-polarised, light settings): 21 s on 4 vCPUs (AMD EPYC).", "r²SCAN single point with exchange couplings, stopped by an error (9 atoms, 468 k-points, spin-polarised): 5.0 min on 16 vCPUs (AMD EPYC).", "Together these used 81 vCPU-minutes."]}}